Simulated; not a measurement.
{"formula": "CS2", "space_group": "Cmce", "property": "spin–orbit splittings at the band edges", "method": {"name": "r²SCAN with spin–orbit coupling", "program": "dft", "known_error": "In our tests on 11 semiconductors with no atom heavier than tellurium, r²SCAN's split-off energies were typically 5% under the measured ones (in Carrier and Wei, arXiv:cond-mat/0403409), while its gaps are usually too narrow, and its spin splittings have had only one test against measurement (Sakano et al., arXiv:1205.3005)."}, "notes": ["The bands, and so the gap, were made self-consistent with spin–orbit coupling, with no atom moved.", "The crystal has an inversion, which with time reversal keeps every level twofold, so no band's spins are split.", "Coordinates of k are in the reciprocal axes of the conventional cell.", "The remaining notes are on the crystal's structure and ground state.", "In a crystal of molecules, the gap in r²SCAN+rVV10 was typically 35 to 45% narrower than by G₀W₀ in our tests."], "structure": {"cell": {"a": 6.128, "b": 5.362, "c": 9.218}, "sites": [["C", "4a", 0, 0, 0], ["S", "8f", 0, 0.1989, 0.1225]], "relaxed_in": "r²SCAN+rVV10", "starting_structure": "a calculated one from the Materials Project"}, "values": {"r²SCAN_gap_without_the_coupling_eV": 3.19, "r²SCAN_gap_with_the_coupling_eV": 3.19, "valence_top_at": "zone-boundary point k = (1, 0, 0)", "conduction_bottom_at": "zone-boundary point k = (1, 0, 0)", "valence_spin_splitting_meV": 0, "valence_spin_splitting_coefficient_α_eV_Å": 0, "conduction_spin_splitting_meV": 0, "conduction_spin_splitting_coefficient_α_eV_Å": 0}, "ground_state": {"method": "r²SCAN+rVV10", "program": "dft", "energy_above_hull_meV_per_atom": 309, "magnetic_order": "none"}, "notes_on_the_results": {"notes": ["Without the coupling, neither edge is a threefold level that lies clear of the other bands, so no split-off energy is given."]}, "run_times": {"this_property": ["r²SCAN single point, 2 runs (6 atoms): 6 s (64 k-points) and 7 s (288 k-points) on 4 vCPUs (Intel Xeon).", "r²SCAN single point with band energies, 2 runs (6 atoms, 64 k-points): 4 s (bands at 19 k-points) and 12 s (bands at 91 k-points) on 4 vCPUs (Intel Xeon).", "r²SCAN+SOC single point with band energies (6 atoms, 64 k-points, with a search for the band edges over many further k-points): 8 s on 16 vCPUs (Intel Xeon).", "Together these used 4.1 vCPU-minutes."]}}